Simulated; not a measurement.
{"material": "amorphous SiO₂/largely crystalline HfO₂ with an oxide layer of 75% Ta and 25% Ga", "family": "dipole layers between amorphous silica and largely crystalline hafnia", "design": {"dopant": "Ga", "codopant": "Ta", "share": 75}, "added_cations_1e14_per_cm2": {"Ga": 1.81, "Ta": 5.44}, "method": "Learned potentials made this structure. NEP89 quenched the two films, and PET-MAD relaxed them, and then, with every mass set to 25 u, melted the middle of the stack at 5000 K, held it at 3200 K for 4.5 ps, cooled it to 1400 K in 9 ps and then to 100 K, and relaxed it. r²SCAN at 500 eV (PAW, Γ point, dipole correction) then relaxed it for up to 12 steps, towards 0.12 eV/Å. Atoms tagged 0 stayed where the potentials put them, and those tagged 2 moved as one body. The undoped stacks' and crystalline oxides' values were calculated beforehand in the DFT code, with the same PAW files. A threshold shift is the vacuum step of a blank, which is the same stack with a layer of HfO₂, less this stack's.", "check_against_measurements": "This method missed its check: for six elements, differences between mean shifts were 0.32 V off, where 0.25 was allowed and predicting no change gives 0.44. That supports a large change's direction, and not its size. The other quantities are unchecked. No measured shift was compared for Ga.", "limits": "There is no silicon channel, gate metal or fixed charge, and the layer was put at the interface by hand. The potentials have no explicit long-range electrostatics. PET-MAD's energies favour large dipoles more than r²SCAN's do, so it probably exaggerates differences between layers. The slab's free faces can set its gap. The melt's height is fixed by an assumed volume for each oxide, which the added thickness mostly repeats.", "note": "This is one small glass. Its step scatters from glass to glass by 0.6 to 1.2 V, depending on the layer, so only the mean of many is a prediction. A state's shares are as the DFT code divides it among the atoms, and another division would give other shares.", "zero_of_the_shifts": "The blank only adds HfO₂ to HfO₂, which should shift nothing, yet its vacuum step lies 0.26 ± 0.05 V from that of the stack with no layer, for an unknown cause. So the zero of these shifts is unsure by about that much, and those from the blank were mostly more negative than the measured ones. This layer's mean shift is negative from the blank and positive from the stack with no layer, so the calculation doesn't show which way it moves a threshold.", "threshold_shift_of_all_cells_V": {"mean": -0.124, "standard_error": 0.075, "cells": 127, "mean_from_the_stack_with_no_layer": 0.145}, "r2SCAN": {"vacuum_step_hafnia_less_silica_eV": -1.363, "slab_gap_eV": 3.629, "highest_filled_state_shares": {"Si": 0.01, "O": 0.96, "Hf": 0.03, "Ta": 0.0, "Ga": 0.0}, "lowest_empty_state_shares": {"Si": 0.0, "O": 0.37, "Hf": 0.05, "Ta": 0.57, "Ga": 0.0}, "threshold_shift_V": 0.122, "largest_force_left_eV_per_angstrom": 0.083, "dopants": {"Ga": {"effective_coordination_number": 3.77, "oxygen_bond_angstrom": 1.865, "share_of_its_oxygens_on_Si": 0.25, "share_of_its_oxygens_on_Hf": 0.62}, "Ta": {"effective_coordination_number": 5.08, "oxygen_bond_angstrom": 1.933, "share_of_its_oxygens_on_Si": 0.28, "share_of_its_oxygens_on_Hf": 0.6}}, "Si_O_Si_bridges": 42, "oxygens_on_one_Si": 12, "O_O_bonds": 0}, "structure_from_the_learned_potentials": {"cell_angstrom": [10.5, 10.5, 30.0], "elements": "Si Si O O O O Si Si O Si Si Si O O Si O O O O O Si Si Si O Si Si O O Si Si O Si O O O O O Si Si O O O O O O O O O O O Si O Si O O O Si O O O Si O O O O O O O O Si Si O O O O O Hf Hf Hf O O O Hf O O O O O Hf O Hf O Hf O O O O Hf O O Hf O Hf Hf Hf O O Hf Hf O Hf O O O O O Hf O O O O O Hf Hf Hf O Hf O Hf O O O O O O Hf O O O O O Hf O Hf O Ta O O O O O Ta O O O Ga O O O Ta Ta Ga Ta Ta O O O O O O", "tags": "11101110100010000010101010011111000100001110011001001010010111100110010111211111121212222121212112221222111211222212111221212112221111222222112111111111111111111111111111", "positions_angstrom": [[4.192, 2.601, 15.102], [8.198, 1.047, 9.469], [1.912, 5.721, 9.858], [2.651, 1.291, 7.486], [1.183, 2.176, 13.622], [7.875, 9.104, 12.61], [1.559, 8.783, 15.56], [8.625, 1.405, 6.377], [9.081, 6.788, 12.324], [2.862, 2.906, 7.417], [1.826, 6.92, 8.77], [10.411, 3.842, 6.327], [4.594, 8.11, 13.354], [6.499, 3.457, 7.65], [7.624, 4.631, 7.694], [4.256, 3.054, 6.495], [7.015, 5.874, 6.87], [8.949, 10.359, 5.954], [1.026, 10.363, 15.193], [7.37, 8.236, 5.829], [0.056, 10.235, 11.11], [3.783, 0.12, 7.524], [1.759, 4.1, 9.951], [3.461, 9.398, 6.493], [7.966, 9.378, 14.197], [7.291, 8.768, 9.035], [8.755, 1.414, 8.02], [7.526, 6.078, 16.97], [1.3, 0.575, 13.687], [8.87, 3.921, 10.138], [0.158, 0.047, 12.694], [3.214, 8.907, 13.016], [2.096, 7.242, 5.624], [6.136, 8.044, 8.145], [7.091, 1.838, 5.891], [8.227, 3.606, 14.1], [9.135, 4.276, 7.24], [0.604, 6.722, 6.111], [6.324, 7.329, 6.681], [3.176, 3.6, 8.875], [3.396, 3.252, 13.84], [2.781, 10.479, 13.264], [7.97, 2.528, 10.092], [7.843, 4.937, 9.258], [9.776, 2.42, 5.745], [7.594, 7.943, 10.375], [1.614, 8.373, 9.38], [1.421, 3.504, 6.91], [3.222, 7.095, 7.946], [0.066, 3.806, 9.767], [3.409, 7.758, 6.468], [8.639, 8.682, 8.076], [8.662, 8.118, 11.585], [4.869, 7.239, 5.96], [3.16, 8.778, 11.4], [10.0, 7.893, 5.846], [8.78, 8.806, 6.427], [5.711, 2.965, 14.883], [7.026, 10.352, 9.283], [8.768, 4.376, 11.668], [1.978, 3.516, 13.078], [0.603, 7.517, 15.976], [2.145, 3.529, 11.437], [5.224, 0.85, 7.299], [3.758, 9.966, 8.985], [1.241, 4.903, 13.455], [2.197, 8.208, 14.151], [0.204, 5.249, 5.49], [0.657, 6.54, 7.728], [2.597, 9.47, 10.033], [5.748, 2.313, 6.778], [9.402, 0.551, 10.4], [9.363, 8.947, 14.822], [6.133, 4.473, 18.742], [7.929, 2.584, 24.504], [6.425, 0.958, 19.134], [7.639, 6.089, 19.117], [4.794, 4.25, 20.33], [5.091, 7.876, 20.402], [3.825, 0.115, 18.445], [3.592, 7.738, 18.95], [2.679, 6.088, 24.498], [10.073, 7.831, 20.322], [10.37, 2.586, 24.447], [0.91, 2.557, 20.803], [7.931, 6.082, 24.499], [2.672, 9.587, 24.502], [10.324, 7.839, 22.49], [9.075, 7.835, 24.077], [6.181, 10.129, 17.084], [6.488, 9.583, 22.977], [7.186, 2.977, 17.007], [9.076, 0.832, 24.079], [1.018, 6.114, 20.887], [7.601, 4.33, 22.687], [6.543, 7.938, 18.918], [9.388, 1.67, 15.694], [3.822, 0.834, 24.077], [5.074, 0.833, 22.492], [7.604, 0.831, 22.691], [7.549, 2.128, 15.165], [5.075, 7.832, 22.49], [3.822, 7.836, 24.074], [3.825, 4.335, 24.079], [10.228, 0.919, 20.36], [6.186, 9.577, 20.823], [8.76, 4.35, 18.914], [1.239, 6.088, 22.971], [7.497, 9.76, 18.785], [6.217, 6.119, 20.769], [6.489, 6.082, 22.976], [7.602, 7.835, 22.689], [5.074, 4.334, 22.494], [10.326, 0.834, 22.491], [1.032, 9.538, 20.844], [10.371, 6.087, 24.444], [8.925, 7.578, 16.37], [3.795, 2.538, 20.146], [6.248, 2.775, 20.823], [2.352, 7.839, 22.683], [2.354, 0.838, 22.686], [3.602, 9.633, 20.647], [6.488, 2.58, 22.977], [7.55, 2.701, 19.124], [1.236, 9.588, 22.972], [8.932, 2.535, 20.655], [4.834, 0.871, 20.37], [10.366, 9.588, 24.446], [1.239, 2.587, 22.974], [2.677, 2.587, 24.503], [8.99, 1.196, 18.57], [1.198, 7.786, 18.998], [8.984, 9.571, 20.228], [1.039, 4.723, 18.895], [5.113, 9.583, 24.445], [9.076, 4.332, 24.074], [5.119, 2.583, 24.451], [5.121, 6.087, 24.45], [7.924, 9.584, 24.51], [2.353, 4.337, 22.687], [3.653, 6.026, 20.83], [10.147, 4.258, 20.403], [10.325, 4.333, 22.489], [10.222, 0.638, 17.01], [8.891, 9.496, 17.261], [2.082, 3.752, 17.45], [4.094, 0.951, 15.409], [1.491, 4.938, 16.228], [6.617, 6.005, 13.493], [4.591, 8.354, 15.908], [7.144, 8.139, 15.092], [2.319, 9.424, 19.215], [7.256, 0.281, 14.454], [2.411, 9.232, 16.885], [0.955, 0.195, 18.74], [6.306, 4.621, 16.786], [1.508, 0.106, 10.458], [5.119, 5.649, 15.771], [3.653, 3.175, 16.524], [2.376, 6.185, 19.469], [5.538, 7.147, 14.742], [0.677, 5.844, 14.895], [8.324, 5.287, 13.283], [4.429, 10.077, 16.668], [8.987, 6.14, 20.696], [1.028, 2.277, 17.309], [3.455, 4.812, 18.624], [9.343, 5.986, 14.85], [9.18, 7.314, 18.463], [10.067, 8.706, 11.028]]}, "structure_after_r2SCAN": {"cell_angstrom": [10.5, 10.5, 30.0], "elements": "Si Si O O O O Si Si O Si Si Si O O Si O O O O O Si Si Si O Si Si O O Si Si O Si O O O O O Si Si O O O O O O O O O O O Si O Si O O O Si O O O Si O O O O O O O O Si Si O O O O O Hf Hf Hf O O O Hf O O O O O Hf O Hf O Hf O O O O Hf O O Hf O Hf Hf Hf O O Hf Hf O Hf O O O O O Hf O O O O O Hf Hf Hf O Hf O Hf O O O O O O Hf O O O O O Hf O Hf O Ta O O O O O Ta O O O Ga O O O Ta Ta Ga Ta Ta O O O O O O", "tags": "11101110100010000010101010011111000100001110011001001010010111100110010111211111121212222121212112221222111211222212111221212112221111222222112111111111111111111111111111", "positions_angstrom": [[4.471, 2.915, 15.002], [8.193, 1.072, 9.474], [1.916, 5.734, 9.859], [2.651, 1.291, 7.486], [1.47, 2.304, 13.649], [7.987, 9.197, 12.537], [1.829, 9.006, 15.567], [8.625, 1.405, 6.377], [9.33, 6.9, 12.218], [2.862, 2.906, 7.417], [1.826, 6.92, 8.77], [10.411, 3.842, 6.327], [4.763, 8.212, 13.254], [6.499, 3.457, 7.65], [7.624, 4.631, 7.694], [4.256, 3.054, 6.495], [7.015, 5.874, 6.87], [8.949, 10.359, 5.954], [1.258, 10.546, 15.142], [7.37, 8.236, 5.829], [0.128, 10.381, 11.082], [3.783, 0.12, 7.524], [1.781, 4.113, 9.939], [3.461, 9.398, 6.493], [8.184, 9.608, 14.086], [7.291, 8.768, 9.035], [8.755, 1.414, 8.02], [7.836, 6.415, 16.895], [1.511, 0.711, 13.617], [8.884, 3.943, 10.136], [0.319, 0.256, 12.645], [3.357, 8.975, 12.959], [2.096, 7.242, 5.624], [6.136, 8.044, 8.145], [7.091, 1.838, 5.891], [8.56, 3.819, 14.108], [9.135, 4.276, 7.24], [0.604, 6.722, 6.111], [6.324, 7.329, 6.681], [3.176, 3.6, 8.875], [3.605, 3.559, 13.785], [2.964, 10.56, 13.181], [7.959, 2.559, 10.093], [7.843, 4.937, 9.258], [9.776, 2.42, 5.745], [7.67, 7.961, 10.366], [1.61, 8.383, 9.358], [1.421, 3.504, 6.91], [3.222, 7.095, 7.946], [0.091, 3.801, 9.766], [3.409, 7.758, 6.468], [8.639, 8.682, 8.076], [8.783, 8.211, 11.522], [4.869, 7.239, 5.96], [3.156, 8.777, 11.372], [10.0, 7.893, 5.846], [8.78, 8.806, 6.427], [5.989, 3.26, 14.735], [7.026, 10.352, 9.283], [8.802, 4.476, 11.636], [2.151, 3.672, 13.052], [0.828, 7.807, 16.017], [2.225, 3.583, 11.416], [5.224, 0.85, 7.299], [3.758, 9.966, 8.985], [1.341, 5.022, 13.413], [2.392, 8.321, 14.163], [0.204, 5.249, 5.49], [0.657, 6.54, 7.728], [2.593, 9.478, 10.009], [5.748, 2.313, 6.778], [9.427, 0.649, 10.403], [9.601, 9.174, 14.661], [6.481, 4.846, 18.664], [8.285, 3.007, 24.39], [6.783, 1.342, 19.009], [7.976, 6.483, 19.034], [5.137, 4.646, 20.229], [5.441, 8.298, 20.291], [4.173, 0.489, 18.316], [3.941, 8.141, 18.857], [3.035, 6.511, 24.383], [10.418, 8.231, 20.211], [10.727, 3.01, 24.332], [1.274, 2.976, 20.678], [8.287, 6.505, 24.385], [3.028, 10.01, 24.387], [10.68, 8.262, 22.376], [9.432, 8.259, 23.962], [6.514, 10.557, 16.918], [6.845, 10.006, 22.862], [7.484, 3.308, 16.916], [9.432, 1.256, 23.964], [1.373, 6.516, 20.767], [7.958, 4.753, 22.573], [6.875, 8.352, 18.802], [9.65, 1.927, 15.572], [4.179, 1.258, 23.963], [5.431, 1.257, 22.378], [7.96, 1.254, 22.576], [7.789, 2.359, 15.106], [5.431, 8.256, 22.376], [4.179, 8.26, 23.96], [4.181, 4.759, 23.964], [10.597, 1.34, 20.246], [6.544, 9.991, 20.715], [9.101, 4.75, 18.814], [1.595, 6.512, 22.856], [7.863, 10.151, 18.663], [6.567, 6.536, 20.66], [6.845, 6.506, 22.861], [7.959, 8.258, 22.574], [5.431, 4.757, 22.379], [10.682, 1.258, 22.377], [1.392, 9.961, 20.727], [10.728, 6.511, 24.33], [9.207, 7.908, 16.271], [4.149, 2.934, 20.037], [6.598, 3.169, 20.713], [2.709, 8.262, 22.568], [2.71, 1.261, 22.571], [3.961, 10.046, 20.541], [6.844, 3.004, 22.863], [7.903, 3.086, 19.024], [1.592, 10.011, 22.857], [9.293, 2.939, 20.547], [5.199, 1.274, 20.252], [10.723, 10.011, 24.332], [1.596, 3.01, 22.859], [3.034, 3.01, 24.388], [9.348, 1.588, 18.465], [1.542, 8.191, 18.905], [9.35, 9.981, 20.104], [1.393, 5.131, 18.762], [5.47, 10.006, 24.33], [9.432, 4.755, 23.96], [5.476, 3.006, 24.336], [5.478, 6.51, 24.336], [8.28, 10.007, 24.395], [2.71, 4.76, 22.573], [4.006, 6.431, 20.731], [10.502, 4.671, 20.283], [10.682, 4.756, 22.374], [10.556, 1.014, 16.906], [9.232, 9.873, 17.128], [2.444, 4.149, 17.327], [4.346, 1.265, 15.263], [2.031, 5.396, 16.08], [6.909, 6.222, 13.522], [4.892, 8.706, 15.786], [7.375, 8.427, 15.043], [2.662, 9.831, 19.112], [7.531, 0.544, 14.283], [2.734, 9.52, 16.824], [1.342, 0.644, 18.618], [6.632, 4.96, 16.722], [1.566, 0.178, 10.384], [5.38, 5.955, 15.766], [4.015, 3.471, 16.467], [2.74, 6.59, 19.364], [5.786, 7.405, 14.682], [0.95, 6.105, 14.821], [8.587, 5.472, 13.256], [4.753, 10.434, 16.543], [9.34, 6.538, 20.601], [1.308, 2.743, 17.118], [3.815, 5.205, 18.525], [9.634, 6.255, 14.801], [9.483, 7.732, 18.382], [10.166, 8.853, 10.996]]}, "run_times": ["melt and quench of 2 cells with the learned potential PET-MAD, 64 runs (170 atoms): 2,412 to 5,219 s each on 4 vCPUs (AMD EPYC, Intel Xeon).", "r²SCAN relaxation, 128 runs (170 atoms): 120 to 754 s each on 16 vCPUs (AMD EPYC, Intel Xeon).", "HSE06 single point, 4 runs (170 atoms): 473 to 785 s each on 16 vCPUs (AMD EPYC, Intel Xeon)."]}